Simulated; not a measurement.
{"formula": "CaInBi2", "space_group": "P4/mmm", "property": "orbital make-up of the electronic states", "method": {"name": "r²SCAN+rVV10, with Löwdin's projections of the states", "program": "our DFT code", "known_error": "In our tests on 61 crystals, our DFT code and VASP agreed within 0.05 eV on a centre and 1 point on a share nine times in ten, but another choice of orbitals often changes a share by 10 to 60% of itself, and typically moves a centre by 0.1 eV, or by 0.3 for an early metal's d and 0.7 for a metal's p."}, "notes": ["Our DFT code projects the states on free atoms' orbitals, made orthogonal by Löwdin's method, and our own script averages over energy, so counts and shares are approximate.", "A shell's centre is the mean energy of the middle 80% of its filled states, over all its element's atoms, and its marks are the means around their 10% and 90% points. Its count includes its share of the bonds, so a formally empty shell has one too.", "Energies are from the Fermi level, and states are counted down to −17 eV. A shell may have gaps between its marks, so its centre is a mean and needn't be a level. Weight in a distant band can pull a mark far out, and the centre too.", "Densities of states are of both spins, and are converged to about 5%, except beside narrow peaks and in dips. Those at the Fermi level are averaged over about 0.1 eV, so beside a steep edge they take in its tail.", "The rest of the states lies in shells that aren't named, such as most elements' outer s, or in no orbital, as between the atoms. Most metals' empty p shells aren't projected on, so their neighbours' counts and shares take in part of that weight.", "The empty d shell of Ca is projected on for the shares, and not for the counts.", "The d shell of Ca is wide enough to take in part of the neighbours' states, so its weight at the Fermi level can be too high.", "These states are calculated without spin–orbit coupling, which would split Bi 6p and In 5p."], "values": {"filled_shells": {"In 5s": {"electrons_per_atom": 1.6, "centre_eV": -4.79, "lower_mark_eV": -7.1, "upper_mark_eV": -0.8}, "In 5p": {"electrons_per_atom": 1.9, "centre_eV": null, "lower_mark_eV": null, "upper_mark_eV": -0.7}, "Bi 6s": {"electrons_per_atom": 1.8, "centre_eV": -10.92, "lower_mark_eV": -12.2, "upper_mark_eV": -6.0}, "Bi 6p": {"electrons_per_atom": 3.5, "centre_eV": -2.72, "lower_mark_eV": -5.7, "upper_mark_eV": -0.6}}, "states_at_the_fermi_level_per_eV_per_atom": 0.4, "mean_states_per_eV_per_atom_in_ranges_from_the_fermi_level": {"−1.5 to 0 eV": 0.47, "−0.3 to 0 eV": 0.4, "0 to 0.3 eV": 0.38, "0 to 1.5 eV": 0.47}, "shares_at_the_fermi_level_percent": {"Bi 6p": 55, "Ca 3d": 15, "In 5p": 13, "In 5s": 9, "Bi 6s": 4, "the rest": 4}, "states_at_the_fermi_level_per_eV_per_atom_of_its_element": {"Ca 3d": 0.23, "In 5s": 0.14, "In 5p": 0.21, "Bi 6s": 0.03, "Bi 6p": 0.44}}, "structure": {"cell": {"a": 4.969, "c": 4.676}, "sites": [["Ca", "1a", 0, 0, 0], ["In", "1c", 0.5, 0.5, 0], ["Bi", "2e", 0, 0.5, 0.5]], "relaxed_in": "r²SCAN+rVV10", "starting_structure": "a calculated one from the Alexandria database"}, "ground_state": {"method": "r²SCAN+rVV10", "program": "our DFT code", "energy_above_hull_meV_per_atom": 64, "magnetic_order": "none"}, "notes_on_the_results": {"notes": ["Part of In 5p lies far down, among the s bands, which pull its lower mark down to −11.3 eV, and can pull its centre too, which comes out at −3.46 eV, so neither is given as a value.", "Within 1.5 eV of the Fermi level the density of states, per eV and atom and averaged over about 0.1 eV, is highest (0.60) at +0.95 eV. Within 1.5 eV of the Fermi level it is lowest (0.37) at +0.25 eV."]}, "run_times": {"this_property": ["Our DFT code, r²SCAN+rVV10 single point with density of states, 2 runs (4 atoms, 392 k-points, 2,366-point k-mesh for the density of states): 23 to 24 s each on 4 vCPUs (AMD EPYC).", "Of these, the runs added for the analysis of the shells (methods run: r²SCAN+rVV10) used 92 vCPU-seconds.", "Of these, the runs added for the analysis of the Fermi level (methods run: r²SCAN+rVV10) used 96 vCPU-seconds.", "A calculation may also rest on runs that weren't added for it."]}}